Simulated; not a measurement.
{"formula": "CeYbSe3", "space_group": "Cmcm", "property": "magnetic moments under pressure", "method": {"name": "r²SCAN+rVV10, from cells of slightly less and more volume with the shape and atoms relaxed, at 0 K", "program": "dft", "known_error": "In our tests of r²SCAN on three strongly magnetic metals, the net moment's fall with pressure was within 12% of the measured one in two of them, but three times too small in YFe₂, and in 29 crystals whose d ln m/d ln V was 1 or more, another meta-GGA found no magnetic order in half, and typically differed by a factor of two in the rest."}, "notes": ["The values leave out spin–orbit coupling.", "The remaining notes are on the crystal's structure and ground state.", "r²SCAN leaves the 4f electron of trivalent Ce at the Fermi level, which can make an insulator a metal. A partly filled 4f shell has several states in r²SCAN, and a calculation can end in one that is up to 0.1 eV per atom above the lowest. r²SCAN binds trivalent Yb too weakly, by about 0.6 eV for each Yb atom beyond its usual error, and divalent YbCl₂ by 0.4, in our tests against measurement. It also puts Yb's filled 4f levels too high, which narrows the gap of a compound of divalent Yb or closes it.", "r²SCAN+rVV10 can give a metal moments that are too large, or that the real one lacks, and can choose the wrong order."], "caution": "Some of these results are doubtful; see the notes after them.", "values": {"log_moment_slope_with_log_volume": 0.55, "hydrostatic_bulk_modulus_GPa": 65.7}, "structure": {"cell": {"a": 4.026, "b": 13.192, "c": 9.843}, "sites": [["Ce", "4c", 0, 0.2508, 0.25], ["Yb", "4a", 0, 0, 0], ["Se", "4c", 0, 0.9083, 0.25], ["Se", "8f", 0, 0.3548, 0.5666]], "relaxed_in": "r²SCAN+rVV10", "starting_structure": "a measured one from the Crystallography Open Database"}, "ground_state": {"method": "r²SCAN+rVV10", "program": "dft", "energy_above_hull_meV_per_atom": 11, "magnetic_order": "antiferromagnetic"}, "notes_on_the_results": {"notes": ["With 2% less and more volume (steps of 0.02 in ln V), and the shape and atoms relaxed, in the same magnetic order, the pressure changes by +1.37 and −1.26 GPa, which is a bulk modulus of 65.7 GPa. Each 1% of volume changes a by 0.29%, b by 0.40% and c by 0.31%.", "The integral of the spin density's size, which is 0.29 μB per atom, changes by −1.14% when squeezed and by +1.07% when stretched, so d ln m/d ln V is 0.55.", "Its elastic constants didn't settle whether the structure is mechanically stable, and these results are for it with its symmetry kept.", "The remaining notes are on the crystal's structure and ground state.", "One compound that might be among its lowest competing phases, Ce₄Yb₁₁Se₂₂ (from the Materials Project, space group C2/m, with 37 atoms in its primitive cell), went uncalculated, so the energy above the hull may be too low.", "In its magnetic order, a distortion strains the crystal by up to 0.2% and shifts atoms by up to 0.02 Å, which is averaged out in the structure that is given.", "With an open 4f shell on Yb, the crystal may really have a gap: in our tests r²SCAN left none in NaYbS₂, to which HSE06 gave 2.2 eV.", "A further run with spin–orbit coupling ended with markedly other moments than the ground state's, which may or may not be the coupling's doing."]}, "run_times": {"this_property": ["r²SCAN+rVV10 relaxation in a fixed cell, with its SCF unconverged, 9 runs (20 atoms, 180 k-points, spin-polarised): 7.6 to 13 min each on 16 vCPUs (AMD EPYC), summing to 88 min.", "r²SCAN+rVV10 relaxation in a fixed cell, 9 runs (20 atoms, 180 k-points, spin-polarised): from 44 min (2 steps) to 1.7 h (4 steps) on 32 vCPUs (AMD EPYC), summing to 9.5 h.", "Together these used 328 vCPU-hours."]}}